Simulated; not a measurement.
{"formula": "Ca3CePu2N6", "space_group": "C2/m", "property": "magnetic ground state among collinear orders", "method": {"name": "r²SCAN", "program": "dft", "known_error": "On compounds of Ce, Yb and the actinides in our tests, it told rightly whether a magnet has a net moment or is an antiferromagnet in 29 of 41, and gave moments to 30 of 43 that have no magnetic order."}, "notes": ["The moments are spins alone, and a site's is that within a sphere whose radius is about 0.4 of its atom's shortest bond.", "A label such as N1 counts that element's sites, in the structure's order.", "The values with spin–orbit coupling rest on a further run, with no atom moved and the spins started along c. All the others leave it out. A small change in an actinide's spin doesn't show that the coupling matters little.", "A partly filled 5f shell has several states in r²SCAN, and a calculation can end in one that is up to 0.1 eV per atom above the lowest, with another gap and another ranking of the magnetic orders.", "The moments on plutonium are the spins alone, without the orbital moment, which opposes the spin and is usually as large or larger. The real moments on plutonium, and their order, may be quite different, or they may vanish.", "r²SCAN puts the filled 5f levels of plutonium too high and the empty ones too low, so the real gap may be much wider than r²SCAN's."], "caution": "Some of these results are doubtful; see the notes after them.", "structure": {"cell": {"a": 15.327, "b": 3.519, "c": 6.979, "beta": 102.68}, "sites": [["Ca", "2a", 0, 0, 0], ["Ca", "4i", 0.3336, 0, 0.6666], ["Ce", "2c", 0, 0, 0.5], ["Pu", "4i", 0.3331, 0, 0.1657], ["N", "4i", 0.1632, 0, 0.6056], ["N", "4i", 0.1728, 0, 0.063], ["N", "4i", 0.4935, 0, 0.2632]], "relaxed_in": "r²SCAN", "starting_structure": "a calculated one from the Alexandria database"}, "values": {"magnetic_order": "ferromagnetic", "kind_of_order_is_decided_in_this_method": true, "net_moment_μB_per_formula_unit": 8.0, "magnetisation_T": 0.51, "site_moments_μB": {"Ce": 0.13, "Pu": 3.69, "N1": -0.12, "N2": -0.15, "N3": -0.05}, "with_spin_orbit": {"sizes_of_spin_moments_μB": {"Pu": 3.49}, "net_spin_moment_μB_per_formula_unit": 7.69}, "without_it_on_the_same_k_points": {"sizes_of_spin_moments_μB": {"Pu": 3.69}, "net_spin_moment_μB_per_formula_unit": 8.0}, "list_of_orders": [{"order": "parallel spins", "energy_meV_per_magnetic_atom": 0}, {"order": "spins opposed in none of the Pu–Pu pairs at 3.52 Å and all at 6.05 Å", "energy_meV_per_magnetic_atom": 1.2}, {"order": "spins opposed in none of the Pu–Pu pairs at 3.52 Å and 2/3 at 6.05 Å", "energy_meV_per_magnetic_atom": 3.5}, {"order": "spins opposed in none of the Pu–Pu pairs at 3.52 Å and 1/3 at 6.05 Å", "energy_meV_per_magnetic_atom": 3.5}]}, "ground_state": {"method": "r²SCAN", "program": "dft", "energy_above_hull_meV_per_atom": 0}, "notes_on_the_results": {"notes": ["By their coarse meshes of k-points, the list's energies can be several meV off.", "This is the lowest state found from 13 collinear starts. The list's distances and energies, per Pu, are from rougher runs with fewer k-points, on the structure relaxed from parallel spins. With the full k-points, and relaxed only where that promised a gain, the best other state lies 1.2 meV per Pu higher. The list leaves out further states, from +9.0 up."]}}